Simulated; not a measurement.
{"formula": "MnCr2S4", "space_group": "Fd-3m", "property": "sound speeds, the Debye temperature, and rough estimates of the thermal conductivity", "method": {"name": "Christoffel's equation for sound, starting from the crystal as relaxed in optB86b-vdW", "program": "VASP 6.6.1", "run_in": "optB86b-vdW", "by_quantity": ["Debye temperature, longitudinal speed of sound, transverse speed of sound: optB86b-vdW, from the elastic constants"], "in_general": "The elastic constants, from strained cells in the ground state's own method, give the speeds and the Debye temperature. Cahill's model gives the conductivity of a glass, and Slack's formula a rough one for the crystal, with no scattering calculated and the anharmonicity guessed from Poisson's ratio. In our test on 51 measured crystals, with r²SCAN's elastic constants, Slack's was typically off by a factor of 2.6, either way. The ground state's own program gives the stresses. Our own scripts fit the elastic constants to them, and apply the published formulas."}, "structure": {"origin_choice": 2, "cell": {"a": 9.978}, "sites": [["Mn", "8a", 0.125, 0.125, 0.125], ["Cr", "16d", 0.5, 0.5, 0.5], ["S", "32e", 0.2608, 0.2608, 0.2608]], "relaxed_in": "optB86b-vdW", "starting_structure": "a measured one from the Crystallography Open Database"}, "values": {"longitudinal_sound_speed_of_a_polycrystal_in_km/s": 5.76, "shear_sound_speed_of_a_polycrystal_in_km/s": 2.97, "Debye_mean_of_the_sound_speeds_in_km/s": 3.31, "highest_sound_speed_in_any_direction_in_km/s": 5.98, "lowest_sound_speed_in_any_direction_in_km/s": 2.57, "acoustic_impedance_of_a_polycrystal_in_MRayl": 22.1, "Debye_temperature_from_the_elastic_constants_in_K": 378, "least_lattice_thermal_conductivity_at_300_K_by_Cahill's_model_in_W/(m_K)": 0.85, "lattice_thermal_conductivity_at_300_K_by_Slack's_formula_in_W/(m_K)": 2.8}, "notes_on_the_results": {"notes": ["Sound, from the elastic constants by VASP's optB86b-vdW: in a polycrystal 5.76 km/s lengthwise and 2.97 in shear, from a bulk modulus of 82.5 GPa, a shear modulus of 33.8 GPa and a density of 3.84 g/cm³. Its acoustic impedance is 22.1 MRayl.", "The three waves' speeds in km/s are 5.50, 3.27 and 3.27 along a. Over all directions they range from 2.57 to 5.98.", "Debye temperature: 378 K, from a mean speed of 3.31 km/s, which is over the single crystal's directions and weights the slowest waves most.", "Cahill's model gives 0.85 W/(m K) at 300 K for the conductivity that its lattice would have as a glass, which is roughly the least that it could have.", "Slack's formula gives 2.8 W/(m K) at 300 K, for 14 atoms in the primitive cell and a Grüneisen parameter of 1.90, which is only guessed from Poisson's ratio, 0.32. No scattering of phonons was calculated."]}, "run_times": {"this_calculation": ["The learned potential PET-OMat, finite-difference Hessian to precondition DFT's relaxation, 3 runs (14 atoms): 9 to 10 s each on 4 vCPUs (Intel Xeon), summing to 29 s.", "VASP, optB86b-vdW relaxation in a fixed cell for the elastic constants, 3 runs (14 atoms, 8×8×8 k-mesh, spin-polarised): from 5.0 min (1 step) to 50 min (5 steps) on 16 vCPUs (AMD EPYC), summing to 89 min.", "Together these used 24 vCPU-hours."]}}